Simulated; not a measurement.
{"step": "cyclo[C(C(C)(CH3))CHCHC(C)CHCH]* → cyclo[C(C(C)(CH3))CHCC(C)CHCH]* + H*", "face": "Ru(10-11)", "about": "Part of a network of reactions for the thermal atomic layer deposition of Ru on itself. The slab was cut from the crystal at rev-vdW-DF2's lattice (a = 2.711, c = 4.276 Å), and is 6.5 Å thick, with its lowest 50% of atoms held. In rev-vdW-DF2 its surface energy is 10% above that of the lowest face that was tried, (0001). In rev-vdW-DF2's tests of this slab with Cl, CO and an adatom, a finer k-mesh than the energies' moved an energy of adsorption by up to 0.02 eV (1.0%), a wider cell (where the site was the same) by 0.008 eV (0.4%), and more held layers by 0.09 eV (4.8%), where the percentages are of those energies' mean size.", "method": "Plane-wave PAW DFT in our DFT code. rev-vdW-DF2 made the structures and vibrations, from starts that learned potentials proposed, and r²SCAN+rVV10, optB88-vdW and RPBE are single points on those structures. optB88-vdW is close kin to rev-vdW-DF2, so their agreement shows little, and RPBE has no dispersion, so it binds large fragments too weakly. A star marks what is adsorbed. Each fragment is alone in its cell on a clean face, where a film that grows is crowded and rough. Energies are electronic, with no zero-point energy unless they say so. The slab is Ru96, with its lowest 48 atoms held, in a cell of 1.59 nm² by 22.5 Å, with a dipole correction. Its k-mesh is 2×2 shifted for structures and 2×2 shifted for energies, which are extrapolated from a Gaussian smearing of 0.2 eV. Each energy had a search for lower electronic states. rev-vdW-DF2's also tested for a magnet, and the other methods have spin only where it found one. Wavenumbers are with the slab held still, so by the reduced mass the stretch of a bond to one of its atoms is too low, by up to about half where that atom is much the lighter. Reactants and products are each at their lowest found, and apart, from runs that aren't among those timed here. Atoms count as bonded within 1.22 times the sum of their covalent radii plus 0.1 Å, and hollows of different stacking aren't told apart.", "search": "The learned potential PET-MAD began 18 scans and 40 guesses with the bonds half made, and refined the lowest, which it also tried at 24 other places. Another learned potential climbed from 32 copies of the lowest tops. DFT tried 1 of the lowest paths, and a lower one may exist. Moves between sites and conformers are taken to be faster than the step. One calculator jumped between all these structures, which is the likely cause of any warning on its trajectory's energy.", "known_errors": ["Against 15 barriers of small molecules on Ru, Rh, Ir and NiAl, derived from measurements (three are those of functionals that match molecular beams, one of them RPBE), the mean absolute error was 0.41 eV (46% of the mean size) in rev-vdW-DF2, 0.50 (55%) in r²SCAN+rVV10, 0.35 (39%) in optB88-vdW and 0.16 (18%) in RPBE. On average rev-vdW-DF2 put the 7 from the gas 0.56 eV (77%) too low, the 5 splittings on the surface 0.29 eV (31%) too low and the 3 recombinations 0.28 eV (22%) too high. In rev-vdW-DF2, 29 differences between them of over 0.2 eV (0.87 on average) were 58% off, and 86% had the right sign. So rev-vdW-DF2 missed our pass mark (0.2 eV and 25%, with differences under 50% off and 85% right in sign). RPBE met it. Trends between faces are barely tested. No measured case had a halogen, a precursor or a large ligand, or was on Mo or a silicide.", "A random 162 steps were searched again on PET-MAD alone, about three times as hard and from another seed. In rev-vdW-DF2 its top was over 0.1 eV lower (about 14% of a typical barrier) in 24, and that much higher in 11. Only 10 of the lower ones were converged saddles that lead to the products, and those were at most 0.5 eV lower.", "As a test of the program alone, VASP made r²SCAN+rVV10 single points on the same structures for 1099 steps of smaller fragments without spin. Its barriers differed from our DFT code's by a mean 0.004 eV (0.6% of their mean size), and by at most 0.03."], "outcome": "The top is a saddle that was converged on DFT's forces, with a negative curvature along its mode. DFT relaxations from its two sides gave the structures before and after it. Those could stop at 0.05 eV/Å, so either may be a shelf and no true minimum.", "top_above_the_reactants_eV": {"rev-vdW-DF2": 0.73, "r²SCAN+rVV10": 0.7, "optB88-vdW": 0.78, "RPBE": 0.8, "range": "0.10 eV, 13% of their mean size (0.08 eV without RPBE)"}, "reaction_energy_eV": {"rev-vdW-DF2": 0.06, "r²SCAN+rVV10": -0.04, "optB88-vdW": 0.12, "RPBE": 0.13, "range": "0.17 eV, of values near zero (0.16 eV without RPBE)", "signs": "differ"}, "rates": {"about": "By transition-state theory, at kT/h over the highest in free energy of the top and the two sides, with no tunnelling, diffusion or count of equivalent paths. Where two fragments meet, a constant is per site, and is to be multiplied by both coverages. The adsorbate's atoms vibrate harmonically on a rigid slab, with imaginary modes and those under 50 cm⁻¹ raised to that, which understates the entropy of what is loosely bound.", "°C": [200, 300, 400], "forward": {"rev-vdW-DF2_zero_point_change_to_the_top_eV": -0.14, "rev-vdW-DF2_prefactor_over_the_top_at_300_°C_per_s": "8.9e+12", "log10_rate_constant_per_s": {"rev-vdW-DF2": [6.6, 7.7, 8.6], "r²SCAN+rVV10": [6.9, 8.0, 8.8], "optB88-vdW": [6.1, 7.3, 8.2], "RPBE": [5.9, 7.2, 8.1], "range": [1.0, 0.8, 0.7], "range_without_RPBE": [0.8, 0.7, 0.6]}}, "backward": {"rev-vdW-DF2_zero_point_change_to_the_top_eV": -0.04, "rev-vdW-DF2_prefactor_over_the_top_at_300_°C_per_s": "1.5e+13", "log10_rate_constant_per_s": {"rev-vdW-DF2": [6.4, 7.6, 8.5], "r²SCAN+rVV10": [5.6, 7.0, 8.0], "optB88-vdW": [6.5, 7.7, 8.6], "RPBE": [6.4, 7.7, 8.5], "range": [0.9, 0.7, 0.6], "range_without_RPBE": [0.9, 0.7, 0.6]}}}, "in_rev-vdW-DF2": {"apart": {"cyclo[C(C(C)(CH3))CHCHC(C)CHCH]*": "C to 4 Ru (×2); C to 1 Ru (×6); C to 2 Ru", "cyclo[C(C(C)(CH3))CHCC(C)CHCH]*": "C to 3 Ru; C to 1 Ru (×6); C to 2 Ru; C to 4 Ru", "H*": "H to 3 Ru"}, "along_the_path": {"before": {"eV_against_the_top_on_the_structures_mesh": -0.58, "parting_C3–H4_Å": 1.12, "bonded": "C to 3 Ru; C to 1 Ru (×6); C to 2 Ru; C to 4 Ru"}, "top": {"eV_against_the_top_on_the_structures_mesh": 0.0, "parting_C3–H4_Å": 1.65, "bonded": "C to 3 Ru; C to 1 Ru (×6); C to 2 Ru; H to 1 Ru; C to 4 Ru"}, "after": {"eV_against_the_top_on_the_structures_mesh": -0.61, "parting_C3–H4_Å": 3.02, "bonded": "C to 3 Ru; C to 1 Ru (×6); C to 2 Ru; H to 2 Ru; C to 4 Ru"}}, "at_the_top": {"bonds_to_the_slab_Å": {"C1–Ru(s)": [2.0, 2.0, 2.15], "C2–Ru(s)": [2.14], "C3–Ru(s)": [2.1, 2.27], "H4–Ru(s)": [1.69], "C5–Ru(s)": [2.14], "C7–Ru(s)": [2.31], "C8–Ru(s)": [2.16], "C9–Ru(s)": [2.0, 2.12, 2.15, 2.52], "C14–Ru(s)": [2.36], "C16–Ru(s)": [2.32]}, "own_bonds_Å": {"C1–C2": 1.44, "C2–C3": 1.46, "C3–C5": 1.44, "C5–C7": 1.47, "C7–C8": 1.45, "C8–C9": 1.45, "C8–C10": 1.5, "C7–C14": 1.45, "C2–C16": 1.48, "C14–C16": 1.42}, "bader_charge_e": -1.47, "bader_charges_e": {"C1": -0.47, "C2": -0.07, "C3": -0.21, "C5": -0.1, "C7": -0.07, "C8": -0.06, "C9": -0.53, "C10": 0.04, "C14": -0.1, "C16": -0.1}, "work_function_eV": {"clean": 5.2, "with_it": 4.6}, "d_band_centre_of_the_bonded_atoms_when_clean_eV": -1.37, "largest_move_of_a_slab_atom_Å": 0.2, "wavenumbers_cm-1": "884i 117 154 160 194 215 245 270 321 349 364 411 423 464 475 502 530 567 579 584 611 645 713 742 778 812 821 923 931 992 1018 1033 1128 1207 1217 1243 1256 1299 1317 1352 1356 1412 1417 1427 1714 2916 2984 3012 3021 3069 3084", "structure_Å": "C1 0.00 0.00 1.12; C2 0.29 1.27 1.75; C3 1.63 1.79 1.53; H4 2.85 0.73 1.80; C5 1.91 3.18 1.83; H6 2.84 3.42 2.34; C7 0.78 4.10 2.04; C8 1.16 5.50 2.06; C9 2.12 5.77 1.00; C10 0.74 6.48 3.12; H11 1.34 6.33 4.03; H12 -0.32 6.36 3.38; H13 0.89 7.52 2.78; C14 -0.55 3.58 2.29; H15 -1.28 4.21 2.80; C16 -0.80 2.18 2.15; H17 -1.69 1.74 2.60; Ru(s) 0.43 1.49 -0.37; Ru(s) -1.33 -0.63 -0.22; Ru(s) 1.30 -1.05 0.03; Ru(s) 3.04 1.08 0.15; Ru(s) 2.20 3.59 -0.25; Ru(s) 0.22 5.29 0.13; Ru(s) 3.88 5.68 -0.18; Ru(s) 1.95 7.49 0.00; Ru(s) -1.58 3.17 0.20"}}, "notes": ["Whatever has over nine atoms other than H is in a wider cell than the rest. Each energy is taken against its own cell's clean slab."], "run_times": ["a search for a fragment's poses with the learned potential PET-MAD (113 atoms): 680 s on 16 vCPUs (AMD EPYC).", "a search for a step's saddles with the learned potential PET-MAD (113 atoms): 966 s on 16 vCPUs (Intel Xeon).", "rev-vdW-DF2 search for a saddle and its ends in our DFT code, with the learned potential PET-MAD choosing the steps (113 atoms): 1,518 s on 16 vCPUs (Intel Xeon).", "rev-vdW-DF2 relaxation of a slab in our DFT code (96 atoms): 107 s on 16 vCPUs (Intel Xeon).", "rev-vdW-DF2 single point on a slab in our DFT code, with a search for lower electronic states, 3 runs (96 to 113 atoms): 80 to 948 s each on 16 vCPUs (Intel Xeon).", "r²SCAN+rVV10 single point on a slab in our DFT code, with a search for lower electronic states, 2 runs (96 to 113 atoms): 357 to 669 s each on 16 vCPUs (Intel Xeon).", "optB88-vdW single point on a slab in our DFT code, with a search for lower electronic states, 2 runs (96 to 113 atoms): 49 to 96 s each on 16 vCPUs (AMD EPYC, Intel Xeon).", "RPBE single point on a slab in our DFT code, with a search for lower electronic states, 2 runs (96 to 113 atoms): 49 to 63 s each on 16 vCPUs (AMD EPYC, Intel Xeon).", "searches for saddles and their ends with a learned potential, and not DFT (113 atoms): 16 s on one shared H100.", "rev-vdW-DF2 force constants of an adsorbate by finite differences in our DFT code, 3 runs (113 atoms): 923 to 2,269 s each on 16 vCPUs (AMD EPYC, Intel Xeon)."]}